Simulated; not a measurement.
{"formula": "TlCoOsO6", "space_group": "P312", "property": "magnetic ground state among collinear orders", "method": {"name": "r²SCAN+U (U = 2.3 eV on Co)", "program": "dft", "known_error": "On oxides and halides with a U in our tests, it told rightly whether a magnet has a net moment or is an antiferromagnet in 158 of 184, missed measured ordered moments by 0.3 μB on average, and gave an order to 10 of 11 that really have none. Its competing phases and elements may have used any of our builds. Put on one zero, their energies agreed within 0.13 meV per atom in nine of ten, but about one magnetic run in fifty ended in another state."}, "notes": ["The moments are spins alone, and a site's is that within a sphere whose radius is about 0.4 of its atom's shortest bond. That holds only a third to three quarters of a 4d or 5d ion's spin.", "The values with spin–orbit coupling rest on a further run, with no atom moved and the spins started along c. All the others leave it out.", "The polarisation is averaged over about 0.1 eV.", "The magnetic orders were compared without spin–orbit coupling, which is strong on Os, and can change which is lowest."], "caution": "Some of these results are doubtful; see the notes after them.", "values": {"magnetic_order": "ferromagnetic", "kind_of_order_is_decided_in_this_method": true, "net_moment_μB_per_formula_unit": 1.04, "magnetisation_T": 0.11, "site_moments_μB": {"Os": 0.46, "O": 0.04}, "spin_polarisation_at_fermi_level_percent": 54, "with_spin_orbit": {"sizes_of_spin_moments_μB": {"Os": 0.39}, "net_spin_moment_μB_per_formula_unit": 0.89}, "without_it_on_the_same_k_points": {"sizes_of_spin_moments_μB": {"Os": 0.43}, "net_spin_moment_μB_per_formula_unit": 0.95}, "list_of_orders": [{"order": "parallel spins", "energy_meV_per_magnetic_atom": 0}, {"order": "no moments", "energy_meV_per_magnetic_atom": 73}, {"order": "parallel spins on Co with Os opposed (2.8 μB on Co and 0.7 μB on Os)", "energy_meV_per_magnetic_atom": 731}, {"order": "spins opposed in all of the Co–Os pairs at 2.91 Å and half of the Co–Co pairs at 4.78 Å (2.8 μB on Co and 0.6 μB on Os)", "energy_meV_per_magnetic_atom": 745}]}, "structure": {"cell": {"a": 5.044, "c": 4.784}, "sites": [["Tl", "1a", 0, 0, 0], ["Co", "1d", "1/3", "2/3", 0.5], ["Os", "1f", "2/3", "1/3", 0.5], ["O", "6l", 0.3771, -0.0008, 0.718]], "relaxed_in": "r²SCAN+U (U = 2.3 eV on Co)", "starting_structure": "a calculated one from the Alexandria database"}, "ground_state": {"method": "r²SCAN+U", "program": "dft", "energy_above_hull_meV_per_atom": 93}, "notes_on_the_results": {"notes": ["By their coarse meshes of k-points, the list's energies can be several meV off.", "This is the lowest state found from 26 collinear starts. The list's distances and energies, per Os, are from rougher runs with fewer k-points, on the structure relaxed from parallel spins. With the two compared states relaxed and with the full k-points, the best other state lies 64 meV per Os higher. The list leaves out further states, from +756 up.", "A run that starts from free atoms' orbitals, with high parallel spins, ends instead in another metallic state with moments of 1.4 μB. That lies 72 meV per atom above the lowest state that a search of the orbitals finds, with both on a starting guess that a learned potential had relaxed and DFT hadn't.", "The crystal comes out as a metal with its U, which suits insulators: a U favours moments, and an order of charges or orbitals that would open a gap can be missed."]}}